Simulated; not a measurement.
{"formula": "Ba3ZnNb2O9", "space_group": "P-3m1", "property": "vacancy", "of": {"defect": "Zn vacancy", "charge": 0}, "method": {"name": "r²SCAN supercell, relaxed in a fixed cell", "program": "dft", "known_error": "In 25 pure metals the vacancy's energy was 0.3 eV from the measured one on average and up to 1.1 eV off, and five vacancies other than O's in compounds with a gap were 0.2 to 1.1 eV too low; no alloy or metallic compound was checked, and of magnetic compounds only two oxides, whose O vacancies were 0.3 and 0.9 eV too high."}, "notes": ["It is in a supercell of 90 atoms that repeats every 10.0 Å.", "In the compound the chemical potential of Zn is at most its element's, and wherever it is lower, the vacancy costs less by as much.", "Only the neutral defect was calculated, though in a crystal with a gap a charged one may cost less.", "The remaining notes are on the crystal's structure and ground state.", "In a wide-gap oxide of Ti, V, Nb, Ta, Mo or W, the gap in r²SCAN is typically 0 to 15% below the measured edge of absorption, by our tests."], "caution": "Some of these results are doubtful; see the notes after them.", "structure": {"cell": {"a": 5.789, "c": 7.11}, "sites": [["Ba", "1a", 0, 0, 0], ["Ba", "2d", "1/3", "2/3", 0.3352], ["Zn", "1b", 0, 0, 0.5], ["Nb", "2d", "1/3", "2/3", 0.8227], ["O", "3e", 0.5, 0, 0], ["O", "6i", 0.1722, 0.8278, 0.6757]], "relaxed_in": "r²SCAN", "starting_structure": "a calculated one from the Materials Project"}, "values": {"formation_energy_with_its_atom_put_in_its_element_eV": 6.5, "the_same_with_no_atom_moved_eV": 7.83, "element_as": "hcp Zn (space group P6_3/mmc)", "change_of_net_moment_muB": 0.0}, "ground_state": {"method": "r²SCAN", "program": "dft", "energy_above_hull_meV_per_atom": 0, "magnetic_order": "none"}, "notes_on_the_results": {"notes": ["Relaxing moves the nearest atoms: 6 O by 0.13 Å outwards.", "The crystal's gap in r²SCAN is 3.36 eV, and the vacancy leaves 2.0 holes in the valence band or near it. Electrons or holes crowd the band of so small a cell, and an estimate of that, 0.27 eV, has been taken off the energy. Even so, the vacancy's energy can lie 0.5 eV from a lone one's.", "Many real oxides, nitrides and halides trap a hole on one or two anions beside a cation's vacancy, and a functional without exact exchange tends to spread it. So such a vacancy's empty levels may lie much deeper in the gap, and nothing here shows that it is a shallow acceptor.", "A learned potential (PET-OMat) gave DFT its first guess, and found no other low minimum by pushing the atoms around this vacancy. Two further starting structures for DFT had a new bond between two of the vacancy's anions. Those gave no clearly lower form. Also relaxed: the same site from a starting structure with bonded anions, 0.52 eV higher (its largest move is O's 0.78 Å, its shortest new contact is O–O at 1.51 Å and its highest filled level lies about 1.0 eV above the valence band); the same site from a starting structure with bonded anions, 0.60 eV higher (its largest move is O's 0.74 Å, its shortest new contact is O–O at 1.52 Å and its highest filled level lies about 1.0 eV above the valence band)."]}, "run_times": {"this_property": ["The learned potential PET-OMat, relaxations of a supercell with a vacancy (89 atoms, 1 defect position): 50 s on 16 vCPUs (Intel Xeon).", "r²SCAN relaxation in a fixed cell, 4 runs (2×2×2 k-mesh): from 20 s (90 atoms, 6 steps) to 55 s (89 atoms, 13 steps) on 16 vCPUs (AMD EPYC), summing to 2.4 min.", "r²SCAN single point, 8 runs (89 atoms): from 17 s (2×2×2 k-mesh) to 41 s (2×2×2 k-mesh, spin-polarised) on 16 vCPUs (AMD EPYC), summing to 4.3 min.", "r²SCAN single point, 2 runs (15 atoms): 9 s (48 k-points) and 12 s (108 k-points) on 4 vCPUs (AMD EPYC).", "Together these used 2.0 vCPU-hours.", "Its runs, timed or not, include those on the perfect crystal, but not any shared ones behind its element's energy."]}}